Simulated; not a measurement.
{"material": "amorphous As₁₉Si₁₈Sb₅Se₅₈", "family": "infrared chalcogenide glasses", "design": {"base": "Se", "second": "Sb", "second_percent": 5, "third": "As", "third_percent": 19, "fourth": "Si", "fourth_percent": 18}, "nominal_atomic_percent": {"As": 19.0, "Sb": 5.0, "Se": 58.0, "Si": 18.0}, "method": "One cell of this glass, which learned potentials quenched from the melt and DFT then relaxed. One cell's values scatter about the glass's. The melts were cooled under a load, which was chosen to bring six trial glasses near their measured densities. So fast a quench leaves more disorder than a real glass has, and the composition may really crystallise or unmix. VASP then calculated the cells in r²SCAN+rVV10 at one k-point, without spin. A cell counts as relaxed if no force is over 0.15 eV/Å. A learned potential proposes how the ions follow a strain or a field, and directions in which it slides are pinned. That can leave one cell's modulus a fifth too high. The moduli are Voigt's averages, an upper bound. Neighbours are counted within 0.4 Å of the sum of their covalent radii but not across four-membered rings, and their means are over the atoms. The mean bond length averages each kind of bond's median. The formation energy is from the elements' crystals and molecules, whose runs had their own cutoff and k-meshes, with no correction. The electrons' responses are plain r²SCAN's. The spectrum is of independent electrons on a finer mesh, with the empty bands raised by HSE06's shift. Tauc's line is fitted where α is 100,000 to 400,000 per cm. The index is at 1550 nm, from that spectrum alone. The index leaves out the defects' absorption, below the Tauc gap or under 0.25 eV in r²SCAN. A nearly gapless cell's index can be a fifth from the others'.", "check_against_measurements": {"summary": "Against measurements on chalcogenide films and glasses, this method's mean error, and its root-mean-square error in a change, were: density 3% low and 4% (32 cases, and 1 with no value); Young's modulus 14% low and 20% (32 cases); index 7% high and 11% (18 cases); dielectric constant κ 4% high and 24% (8 cases, and 2 with no value); Tauc gap 22% low and 29% (27 cases). Over amorphous materials of all sorts, they were 1% high and 2% for 50 bond lengths, and 1% high and 13% for 53 coordination numbers. Between like materials the Tauc gap did no better than predicting no change. There were too few cases to judge dielectric constant κ. No formation energy or thermal conductivity was compared.", "properties": {"density": {"bar": "met", "least_change_taken_as_resolved": "10%"}, "Young's modulus": {"bar": "missed, with an error in a change of 20%, against a bar of 13% and 44% for predicting no change", "least_change_taken_as_resolved": "22%"}, "refractive index": {"bar": "missed, with an error in a change of 11%, against a bar of 3.5% and 22% for predicting no change", "least_change_taken_as_resolved": "13%"}, "mean bond length": {"bar": "missed, with an error in a change of 2.7% among films, against a bar of 2% and 22% for predicting no change", "least_change_taken_as_resolved": "4%"}, "mean coordination number": {"bar": "missed, with an error in a change of 13% (15% among films), against a bar of 10% and 69% for predicting no change", "least_change_taken_as_resolved": "17%"}}, "failed": {"Tauc gap, between like materials": "an error in a change of 29%, against a bar of 9% and 24% for predicting no change"}}, "atoms_in_the_cell": {"As": 19, "Sb": 5, "Se": 58, "Si": 18}, "density_g_per_cm3": 3.925, "youngs_modulus_gpa": 13.434, "mean_coordination": 2.6, "mean_bond_length_angstrom": 2.378, "formation_energy_ev_per_atom": -0.249, "static_dielectric_constant": 8.852, "refractive_index": 2.495, "tauc_gap_ev": 1.587, "bulk_modulus_gpa": 12.552, "shear_modulus_gpa": 5.083, "electronic_dielectric_constant": 6.06, "hse06_gap_between_levels_at_gamma_ev": 1.529, "failures": [], "structure_from_the_learned_potential": {"cubic_cell_side_angstrom": 14.301, "positions_angstrom": {"As": [[8.985, 10.361, 5.367], [12.81, 10.107, 14.223], [3.993, 12.246, 13.794], [10.166, 5.152, 7.023], [6.473, 4.294, 12.234], [6.496, 5.214, 5.954], [5.397, 6.331, 13.141], [1.401, 8.399, 8.162], [2.122, 13.89, 14.292], [11.629, 3.572, 5.727], [6.003, 13.668, 13.844], [0.86, 1.399, 6.794], [13.432, 5.261, 5.322], [8.65, 8.651, 3.674], [10.083, 13.731, 11.649], [1.076, 3.719, 5.578], [0.922, 4.894, 1.981], [1.751, 2.962, 3.316], [11.039, 5.38, 10.241]], "Sb": [[6.558, 9.308, 11.302], [0.679, 9.048, 5.513], [12.359, 12.997, 5.264], [7.112, 3.615, 3.889], [10.625, 1.797, 9.0]], "Se": [[10.086, 5.45, 1.546], [6.567, 2.907, 14.208], [9.398, 8.539, 0.112], [13.361, 0.971, 4.227], [3.615, 13.179, 9.404], [4.953, 13.309, 3.137], [9.556, 8.553, 10.644], [12.808, 9.903, 6.691], [1.794, 2.097, 8.863], [3.001, 0.512, 5.938], [3.008, 10.012, 2.504], [3.397, 5.262, 13.889], [3.26, 1.522, 0.915], [4.041, 3.709, 3.267], [7.147, 1.312, 5.072], [1.036, 7.614, 11.988], [11.011, 8.473, 3.537], [10.67, 11.51, 9.179], [8.84, 3.444, 8.049], [12.656, 2.84, 7.757], [10.112, 14.098, 6.13], [13.081, 7.716, 0.585], [6.718, 13.715, 11.541], [11.912, 13.265, 1.358], [11.397, 3.145, 11.049], [2.75, 5.187, 6.432], [8.611, 5.312, 12.474], [0.543, 4.144, 11.934], [3.743, 1.753, 11.768], [13.112, 6.183, 9.209], [5.424, 6.905, 4.59], [13.059, 4.95, 2.993], [5.586, 1.634, 8.586], [1.063, 10.514, 9.294], [9.576, 0.902, 13.488], [9.021, 8.687, 7.107], [12.519, 13.952, 11.968], [9.602, 11.638, 12.8], [11.76, 6.243, 12.394], [12.844, 9.931, 11.757], [6.709, 11.174, 5.546], [13.436, 13.418, 7.667], [6.527, 7.175, 9.816], [10.024, 1.948, 2.839], [8.721, 5.615, 5.023], [6.468, 10.424, 1.78], [1.446, 13.341, 2.218], [13.591, 10.456, 3.003], [3.764, 8.408, 7.674], [8.78, 12.875, 2.802], [6.932, 10.946, 9.291], [3.913, 9.219, 11.276], [6.42, 6.419, 1.02], [12.855, 2.237, 0.609], [2.05, 6.766, 3.017], [1.689, 11.436, 5.768], [0.809, 10.688, 13.97], [3.427, 5.48, 10.052]], "Si": [[0.138, 11.355, 7.426], [4.293, 7.601, 9.727], [3.52, 0.764, 8.114], [1.068, 11.109, 1.912], [10.991, 7.557, 1.453], [3.536, 5.67, 4.323], [4.464, 11.569, 1.713], [5.0, 0.391, 10.429], [8.526, 6.409, 0.179], [8.949, 9.991, 8.948], [2.228, 5.669, 11.983], [9.045, 0.377, 4.193], [4.912, 1.455, 13.69], [11.76, 0.465, 13.926], [13.763, 6.097, 11.37], [6.778, 11.982, 3.428], [12.077, 0.998, 2.364], [10.735, 10.438, 11.225]]}}, "structure_relaxed_by_dft": {"cubic_cell_side_angstrom": 14.441, "positions_angstrom": {"As": [[8.89, 10.286, 5.503], [12.939, 10.541, 13.866], [4.082, 12.416, 13.814], [10.345, 5.323, 7.84], [6.43, 4.378, 12.438], [7.219, 5.31, 5.706], [5.446, 6.42, 13.486], [1.522, 8.322, 8.067], [2.146, 14.011, 14.408], [11.839, 4.039, 6.281], [6.069, 13.85, 13.999], [1.045, 1.44, 6.723], [13.85, 5.52, 6.087], [8.619, 8.438, 3.751], [10.302, 13.903, 11.796], [1.1, 3.717, 5.53], [0.758, 5.431, 2.408], [1.164, 3.232, 3.236], [11.229, 5.453, 10.173]], "Sb": [[6.478, 9.417, 11.499], [0.861, 8.858, 5.391], [12.243, 13.039, 5.263], [7.129, 3.598, 3.597], [10.789, 1.73, 9.099]], "Se": [[10.307, 5.682, 1.503], [6.557, 2.942, 14.371], [9.246, 8.602, 14.309], [13.43, 0.792, 4.395], [3.727, 13.424, 9.51], [4.857, 13.263, 3.141], [9.517, 8.674, 10.718], [13.021, 9.616, 6.47], [1.846, 2.152, 8.857], [3.248, 0.618, 6.022], [3.068, 9.952, 2.046], [3.427, 5.279, 14.152], [3.245, 1.441, 1.05], [4.531, 3.458, 3.425], [7.13, 1.375, 5.034], [1.096, 7.728, 12.266], [10.896, 9.037, 3.223], [10.499, 11.617, 9.091], [9.035, 3.363, 8.086], [12.904, 2.65, 7.885], [10.085, 14.186, 6.238], [13.007, 8.028, 0.256], [6.816, 14.009, 11.706], [11.945, 13.34, 1.463], [11.331, 3.239, 11.111], [2.936, 4.974, 6.467], [8.667, 5.199, 12.665], [0.492, 4.264, 12.348], [3.739, 1.76, 11.984], [13.427, 6.186, 9.492], [5.623, 6.88, 4.812], [13.377, 6.172, 3.843], [5.675, 1.797, 8.81], [1.141, 10.501, 9.069], [9.71, 0.901, 13.627], [8.836, 8.666, 7.251], [12.71, 14.097, 12.273], [9.734, 11.756, 12.831], [11.967, 6.77, 12.768], [12.914, 10.188, 11.48], [6.598, 11.096, 5.492], [13.447, 13.21, 7.572], [6.518, 7.18, 10.146], [10.146, 1.919, 3.004], [9.253, 6.419, 4.929], [6.557, 10.551, 1.676], [1.381, 13.227, 2.134], [13.849, 9.981, 2.49], [3.922, 8.301, 7.799], [8.748, 13.013, 2.891], [6.75, 10.981, 9.427], [3.851, 9.249, 11.43], [6.565, 6.325, 1.198], [12.974, 2.185, 0.813], [2.68, 6.761, 3.097], [1.572, 11.365, 5.501], [0.829, 10.942, 13.686], [3.296, 5.53, 10.264]], "Si": [[0.061, 11.206, 7.204], [4.283, 7.593, 9.922], [3.658, 0.88, 8.22], [1.113, 11.031, 1.546], [10.866, 7.877, 1.278], [3.92, 5.406, 4.432], [4.526, 11.619, 1.559], [5.062, 0.493, 10.601], [8.595, 6.402, 0.161], [8.785, 10.074, 9.023], [2.234, 5.737, 12.278], [9.033, 0.379, 4.303], [4.887, 1.466, 13.925], [11.87, 0.457, 14.218], [13.918, 6.238, 11.715], [6.753, 12.041, 3.426], [12.163, 0.906, 2.536], [10.709, 10.585, 11.129]]}}, "run_times": ["melt and quench on a learned NEP in LAMMPS, and an anneal on PET-MAD-S 1.6, 6 runs (100 atoms): 795 to 1,270 s each on 4 vCPUs (AMD EPYC, Intel Xeon).", "r²SCAN+rVV10 relaxation in VASP, 6 runs (100 atoms): 306 to 1,248 s each on 16 vCPUs (AMD EPYC, Intel Xeon).", "r²SCAN response to a field in VASP, 4 runs (100 atoms): 903 to 1,948 s each on 16 vCPUs (AMD EPYC, Intel Xeon).", "r²SCAN+rVV10 force constants in VASP, 4 runs (100 atoms): 436 to 678 s each on 16 vCPUs (AMD EPYC, Intel Xeon).", "r²SCAN+rVV10 elastic constants in VASP, 6 runs (100 atoms): 679 to 5,101 s each on 16 vCPUs (AMD EPYC, Intel Xeon).", "HSE06 levels in VASP, 4 runs (100 atoms): 177 to 421 s each on 16 vCPUs (AMD EPYC, Intel Xeon).", "r²SCAN optical spectrum in VASP, 4 runs (100 atoms): 433 to 628 s each on 16 vCPUs (AMD EPYC, Intel Xeon)."]}